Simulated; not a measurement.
{"formula": "SrMn2F6", "space_group": "P-31m", "property": "phonon spectrum", "method": {"name": "harmonic phonons by finite displacements in r²SCAN+U", "program": "The DFT code for the forces and phonopy 4.13 for the interpolation, with our own scripts for the force constants and sums", "known_error": "In our tests of r²SCAN on magnetic insulators, mostly with a U, the highest optical frequency at Γ, without any longitudinal shift, was typically 1% from the measured one and at worst 35% (17 crystals), and the entropy, which lacks the spins' part, up to 22% too low (4)."}, "notes": ["The force constants are from frozen waves at 4 distinct wavevectors, on a superlattice that is at least 10 Å across.", "The LO–TO splitting is from Born charges and ε∞ found by perturbation theory with PBEsol+U, on the crystal as relaxed in PBEsol+U, with a U of 3.9 eV on Mn, so the longitudinal modes and the highest frequency are less sure than the rest.", "The optical frequencies at Γ are without the shift of the longitudinal modes.", "The sums over the modes are given whether or not the crystal survives to each temperature, and leave out anharmonicity, thermal expansion and the spins' part.", "An instability between the calculated wavevectors could be missed, as could a weak one to a uniform strain.", "The Debye temperature is that of a Debye spectrum with the same mean frequency, and can lie far from the usual one, which rests on the sound waves.", "The dispersion's lines are in the reciprocal axes of the conventional cell, and run from Γ up to the wave that doubles the primitive cell. A point with * is interpolated, which is least sure for the lowest branches, and can make a real mode imaginary. At ζ = 0 the longitudinal modes have their shift for that direction.", "The remaining notes are on the crystal's structure and ground state.", "In our tests on five chlorides and bromides, the gap in r²SCAN with a U was up to 1.5 eV too narrow. We have tested no fluoride, whose gap may be several eV too narrow.", "r²SCAN+U can choose the wrong magnetic order, or give one to a crystal that really has none."], "caution": "The crystal's structure or ground state is in some doubt; see the notes after the results.", "values": {"has_imaginary_modes": false, "highest_frequency_cm-1": 455, "optical_frequencies_at_gamma_cm-1": [81, 101, 120, 120, 140, 140, 169, 169, 199, 218, 235, 235, 253, 253, 289, 289, 310, 315, 315, 334, 377, 377, 383, 422], "highest_longitudinal_frequency_at_gamma_cm-1": 455, "frequencies_at_zone_boundary_cm-1": {"L": [21, 60, 80, 87, 98, 114, 118, 134, 139, 140, 185, 186, 229, 235, 236, 247, 258, 296, 302, 313, 342, 344, 350, 362, 406, 406, 413], "M": [53, 62, 85, 93, 98, 104, 126, 143, 144, 169, 181, 182, 194, 208, 248, 251, 252, 283, 315, 318, 329, 330, 354, 373, 405, 426, 436], "A": [85, 85, 85, 85, 92, 115, 118, 118, 156, 174, 177, 177, 203, 231, 231, 253, 253, 288, 288, 313, 323, 323, 373, 373, 377, 428, 448]}, "dispersion_cm-1": {"(ζ, 0, 0)": {"ζ = 0": [0, 0, 0, 81, 101, 120, 120, 140, 160, 169, 176, 199, 218, 235, 235, 253, 253, 289, 289, 310, 315, 334, 377, 377, 383, 422, 455], "ζ = 1/4*": [34, 52, 85, 85, 88, 121, 125, 128, 137, 163, 181, 198, 203, 227, 244, 252, 254, 282, 301, 314, 320, 333, 369, 375, 395, 420, 449], "ζ = 1/2": [53, 62, 85, 93, 98, 104, 126, 143, 144, 169, 181, 182, 194, 208, 248, 251, 252, 283, 315, 318, 329, 330, 354, 373, 405, 426, 436]}, "(ζ, ζ, 0)": {"ζ = 0": [0, 0, 0, 81, 101, 120, 120, 140, 160, 169, 176, 199, 218, 235, 235, 253, 253, 289, 289, 310, 315, 334, 377, 377, 383, 422, 455], "ζ = 1/3*": [63, 63, 80, 80, 81, 102, 134, 154, 154, 174, 174, 195, 199, 199, 230, 237, 275, 275, 312, 326, 326, 329, 365, 365, 419, 419, 430], "ζ = 1/2": [53, 62, 85, 93, 98, 104, 126, 143, 144, 169, 181, 182, 194, 208, 248, 251, 252, 283, 315, 318, 329, 330, 354, 373, 405, 426, 436]}, "(0, 0, ζ)": {"ζ = 0": [0, 0, 0, 101, 118, 120, 120, 140, 140, 169, 169, 199, 220, 235, 235, 253, 253, 289, 289, 310, 315, 315, 377, 377, 383, 422, 453], "ζ = 1/4*": [48, 48, 63, 106, 106, 108, 133, 133, 135, 172, 172, 184, 217, 234, 234, 252, 252, 288, 288, 311, 319, 319, 375, 375, 380, 424, 451], "ζ = 1/2": [85, 85, 85, 85, 92, 115, 118, 118, 156, 174, 177, 177, 203, 231, 231, 253, 253, 288, 288, 313, 323, 323, 373, 373, 377, 428, 448]}}, "density_of_states": {"bin_width_cm-1": 25, "percent_of_modes": [0, 2, 6, 10, 7, 8, 5, 7, 5, 8, 4, 5, 8, 5, 7, 2, 7, 2, 0]}, "mean_frequency_cm-1": 227, "mean_frequency_by_element_cm-1": {"Sr": 135, "Mn": 205, "F": 250}, "debye_temperature_of_the_mean_frequency_K": 436, "widest_gap_cm-1": 0, "zero_point_energy_meV_per_atom": 42.3, "vibrational_free_energy_meV_per_atom": {"50 K": 42, "100 K": 39, "200 K": 24, "298 K": -1, "600 K": -117, "1000 K": -329}, "vibrational_entropy_J_per_K_mol_atoms": {"50 K": 2.8, "100 K": 8.7, "200 K": 19.8, "298 K": 28.2, "600 K": 44.5, "1000 K": 57.0}, "isochoric_heat_capacity_J_per_K_mol_atoms": {"50 K": 5.3, "100 K": 12.2, "200 K": 19.5, "298 K": 22.2, "600 K": 24.2, "1000 K": 24.7}, "isochoric_specific_heat_at_298_K_J_per_g_K": 0.641, "mean_on_site_force_constant_N_per_m": {"Sr": 120, "Mn": 176, "F": 84}, "rms_displacement_along_one_axis_at_298_K_Å": {"Sr": 0.104, "Mn": 0.106, "F": 0.138}, "rms_displacement_along_one_axis_at_0_K_Å": {"Sr": 0.043, "Mn": 0.047, "F": 0.07}, "rms_displacement_by_axis_at_298_K_Å": {"Sr": {"c": 0.09, "perpendicular to c": 0.11}, "Mn": {"c": 0.124, "perpendicular to c": 0.096}, "F": {"c": 0.148, "perpendicular to c": 0.133}}}, "structure": {"cell": {"a": 5.555, "c": 5.147}, "sites": [["Sr", "1a", 0, 0, 0], ["Mn", "2d", "1/3", "2/3", 0.5], ["F", "6k", 0.3552, 0, 0.2803]], "relaxed_in": "r²SCAN+U (U = 1.7 eV on Mn)", "starting_structure": "a calculated one from the Alexandria database"}, "ground_state": {"method": "r²SCAN+U", "program": "dft", "energy_above_hull_meV_per_atom": 37, "magnetic_order": "ferromagnetic", "kind_of_order_is_decided_in_this_method": false}, "notes_on_the_results": {"notes": ["The zone's boundary is listed only where a wave doubles the cell. The softest mode there has 49% of its kinetic energy on Sr, 28% on Mn and 23% on F. Sr moves furthest.", "The spectrum has no gap wider than 6 cm⁻¹.", "The forces are those of its calculated ferromagnetic order at 0 K.", "The remaining notes are on the crystal's structure and ground state.", "The magnetic order is undecided, since the lowest states are too close to rank with confidence.", "The gap depends on the order: in r²SCAN+U and on the same k-points, another state, with opposed spins and no net moment, has a gap that is 0.29 eV wider."]}, "run_times": {"this_property": ["r²SCAN+U single point (9 atoms, 192 k-points, spin-polarised): 20 s on 4 vCPUs (AMD EPYC).", "r²SCAN+U single point, 28 runs (spin-polarised): from 11 s (9 atoms, 192 k-points) to 34 s (18 atoms, 96 k-points) on 16 vCPUs (AMD EPYC), summing to 12 min.", "PBEsol+U single point, 2 runs (9 atoms, spin-polarised): 5 s (80 k-points) and 12 s (324 k-points) on 4 vCPUs (AMD EPYC).", "PBEsol+U relaxation (9 atoms, 80 k-points, spin-polarised, 5 steps): 8 s on 4 vCPUs (AMD EPYC).", "PBEsol+U single point with band energies, 3 runs (9 atoms, 324 k-points, spin-polarised): from 12 s (bands at 15 k-points) to 15 s (bands at 67 k-points) on 4 vCPUs (AMD EPYC), summing to 40 s.", "PBEsol+U DFPT permittivity and Born charges with their ground state (9 atoms, 80 k-points, further k-points of its own for the field's response, spin-polarised): 15 s on 16 vCPUs (AMD EPYC).", "phonopy, phonon spectrum and thermal properties from given force constants (9 atoms): 3 s on 4 vCPUs (AMD EPYC).", "phonopy, phonon density of states from given force constants (9 atoms): 2 s on 4 vCPUs (AMD EPYC).", "phonopy, phonon dispersion from given force constants (9 atoms): 2 s on 4 vCPUs (AMD EPYC).", "Together these used 3.4 vCPU-hours."]}}